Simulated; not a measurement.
{"formula": "Ca4VF10", "space_group": "C2/m", "property": "phonon spectrum", "method": {"name": "harmonic phonons by finite displacements in r²SCAN+U", "program": "The DFT code for the forces and phonopy 4.13 for the interpolation, with our own scripts for the force constants and sums", "known_error": "In our tests of r²SCAN on magnetic insulators, mostly with a U, the highest optical frequency at Γ, without any longitudinal shift, was typically 1% from the measured one and at worst 35% (17 crystals), and the entropy, which lacks the spins' part, up to 22% too low (4)."}, "notes": ["The force constants are from frozen waves at 6 distinct wavevectors, on a superlattice that is at least 7 Å across.", "The LO–TO splitting is from Born charges and ε∞ found by perturbation theory with PBEsol+U, on the crystal as relaxed in PBEsol+U, with a U of 2.4 eV on V, so the longitudinal modes and the highest frequency are less sure than the rest.", "The optical frequencies at Γ are without the shift of the longitudinal modes.", "On a superlattice under 10 Å across the displacements may be off by 5% or more, since it has few of the long waves on which they rest.", "The sums over the modes are given whether or not the crystal survives to each temperature, and leave out anharmonicity, thermal expansion and the spins' part.", "An instability between the calculated wavevectors could be missed, as could a weak one to a uniform strain.", "The Debye temperature is that of a Debye spectrum with the same mean frequency, and can lie far from the usual one, which rests on the sound waves.", "The dispersion's lines are in the reciprocal axes of the conventional cell, and run from Γ up to the wave that doubles the primitive cell. A point with * is interpolated, which is least sure for the lowest branches, and can make a real mode imaginary. At ζ = 0 the longitudinal modes have their shift for that direction. On a superlattice under 10 Å across, a low mode with * can be off by half or more, as one was in our test of HfVGe.", "Wavevectors q are in the reciprocal axes of the conventional cell.", "The remaining notes are on the crystal's structure and ground state.", "In our tests on five chlorides and bromides, the gap in r²SCAN with a U was up to 1.5 eV too narrow. We have tested no fluoride, whose gap may be several eV too narrow.", "r²SCAN+U can choose the wrong magnetic order, or give one to a crystal that really has none."], "structure": {"cell": {"a": 6.841, "b": 3.722, "c": 15.459, "beta": 96.68}, "sites": [["Ca", "4i", 0.1969, 0, 0.6026], ["Ca", "4i", 0.409, 0, 0.1918], ["V", "2a", 0, 0, 0], ["F", "4i", 0.0643, 0, 0.1391], ["F", "4i", 0.1487, 0, 0.4491], ["F", "4i", 0.2453, 0, 0.7565], ["F", "4i", 0.3619, 0, 0.0425], ["F", "4i", 0.4575, 0, 0.3458]], "relaxed_in": "r²SCAN+U (U = 1 eV on V)", "starting_structure": "a calculated one from the Alexandria database"}, "values": {"has_imaginary_modes": false, "highest_frequency_cm-1": 488, "optical_frequencies_at_gamma_cm-1": [80, 81, 82, 82, 134, 135, 137, 139, 142, 144, 215, 241, 243, 248, 254, 261, 262, 264, 266, 282, 284, 286, 288, 292, 293, 306, 308, 311, 312, 316, 318, 322, 326, 329, 329, 336, 339, 373, 384, 403, 463, 464], "highest_longitudinal_frequency_at_gamma_cm-1": 484, "frequencies_at_zone_boundary_cm-1": {"q = (0, 0, 1/2)": [41, 42, 42, 43, 67, 73, 113, 114, 115, 117, 145, 149, 200, 201, 215, 245, 249, 254, 262, 265, 268, 272, 278, 286, 288, 292, 299, 304, 305, 311, 313, 317, 321, 322, 326, 329, 331, 336, 352, 354, 376, 424, 440, 474, 488], "q = (1/2, 1/2, 1/2)": [115, 132, 145, 146, 148, 156, 164, 164, 178, 184, 186, 189, 194, 197, 199, 208, 222, 239, 243, 249, 249, 257, 260, 267, 268, 287, 290, 296, 302, 307, 309, 316, 327, 328, 338, 339, 344, 347, 357, 363, 364, 393, 400, 403, 406], "q = (1/2, 1/2, 0)": [117, 132, 142, 145, 148, 151, 157, 173, 178, 183, 189, 189, 197, 201, 207, 217, 218, 223, 230, 243, 250, 252, 265, 275, 279, 286, 291, 296, 301, 304, 314, 317, 323, 331, 338, 339, 343, 343, 350, 356, 385, 386, 398, 404, 405], "q = (1, 0, 0)": [118, 119, 132, 142, 151, 152, 155, 161, 164, 175, 179, 182, 184, 193, 198, 206, 218, 224, 240, 242, 249, 270, 271, 272, 275, 280, 292, 300, 300, 304, 316, 321, 335, 338, 340, 340, 348, 352, 354, 359, 371, 373, 394, 398, 434], "q = (1, 0, 1/2)": [118, 119, 128, 140, 145, 150, 163, 168, 171, 175, 177, 179, 181, 196, 201, 211, 219, 220, 227, 247, 252, 255, 256, 282, 285, 287, 291, 300, 301, 315, 316, 322, 329, 335, 339, 343, 343, 348, 352, 355, 373, 388, 388, 397, 434]}, "dispersion_cm-1": {"(ζ, 0, 0)": {"ζ = 0": [0, 0, 0, 81, 81, 82, 82, 134, 135, 137, 140, 142, 144, 215, 243, 248, 252, 260, 261, 262, 266, 281, 284, 286, 288, 292, 292, 306, 308, 311, 312, 316, 318, 322, 326, 329, 329, 335, 339, 373, 383, 403, 445, 464, 465], "ζ = 1/2*": [74, 88, 95, 100, 113, 128, 136, 150, 152, 166, 166, 184, 188, 202, 204, 226, 233, 238, 250, 255, 259, 263, 268, 272, 277, 282, 288, 292, 296, 308, 312, 319, 327, 331, 338, 339, 342, 342, 348, 362, 381, 408, 418, 427, 451], "ζ = 1": [118, 119, 132, 142, 151, 152, 155, 161, 164, 175, 179, 182, 184, 193, 198, 206, 218, 224, 240, 242, 249, 270, 271, 272, 275, 280, 292, 300, 300, 304, 316, 321, 335, 338, 340, 340, 348, 352, 354, 359, 371, 373, 394, 398, 434]}, "(0, ζ, 0)": {"ζ = 0": [0, 0, 0, 80, 81, 82, 82, 134, 135, 137, 139, 142, 144, 233, 241, 243, 248, 254, 261, 262, 264, 266, 282, 284, 288, 291, 293, 306, 308, 310, 312, 316, 318, 322, 326, 329, 329, 335, 339, 373, 384, 403, 463, 464, 475], "ζ = 1/2*": [109, 148, 152, 155, 159, 162, 169, 170, 178, 178, 186, 202, 202, 210, 224, 226, 229, 232, 233, 242, 248, 250, 259, 262, 270, 279, 281, 285, 291, 299, 305, 307, 309, 325, 331, 335, 335, 360, 364, 379, 381, 388, 399, 399, 407], "ζ = 1": [118, 119, 132, 142, 151, 152, 155, 161, 164, 175, 179, 182, 184, 193, 198, 206, 218, 224, 240, 242, 249, 270, 271, 272, 275, 280, 292, 300, 300, 304, 316, 321, 335, 338, 340, 340, 348, 352, 354, 359, 371, 373, 394, 398, 434]}, "(0, 0, ζ)": {"ζ = 0": [0, 0, 0, 81, 81, 82, 82, 134, 135, 137, 139, 142, 144, 215, 243, 245, 248, 254, 261, 263, 264, 266, 284, 286, 288, 292, 293, 306, 308, 311, 312, 316, 318, 322, 326, 329, 329, 335, 339, 373, 383, 403, 457, 464, 484], "ζ = 1/4*": [21, 21, 35, 62, 63, 98, 100, 105, 127, 129, 143, 147, 171, 215, 227, 245, 249, 255, 261, 265, 265, 269, 281, 286, 288, 292, 296, 305, 307, 311, 312, 316, 320, 322, 326, 329, 330, 336, 342, 368, 377, 414, 448, 471, 486], "ζ = 1/2": [41, 42, 42, 43, 67, 73, 113, 114, 115, 117, 145, 149, 200, 201, 215, 245, 249, 254, 262, 265, 268, 272, 278, 286, 288, 292, 299, 304, 305, 311, 313, 317, 321, 322, 326, 329, 331, 336, 352, 354, 376, 424, 440, 474, 488]}}, "density_of_states": {"bin_width_cm-1": 25, "percent_of_modes": [0, 0, 1, 2, 3, 6, 8, 7, 7, 9, 10, 11, 9, 10, 5, 5, 3, 2, 1, 0]}, "mean_frequency_cm-1": 260, "mean_frequency_by_element_cm-1": {"Ca": 231, "V": 213, "F": 277}, "debye_temperature_of_the_mean_frequency_K": 499, "widest_gap_cm-1": 0, "zero_point_energy_meV_per_atom": 48.4, "vibrational_free_energy_meV_per_atom": {"50 K": 48, "100 K": 47, "200 K": 37, "298 K": 18, "600 K": -81, "1000 K": -271}, "vibrational_entropy_J_per_K_mol_atoms": {"50 K": 0.8, "100 K": 4.7, "200 K": 14.7, "298 K": 22.8, "600 K": 38.9, "1000 K": 51.4}, "isochoric_heat_capacity_J_per_K_mol_atoms": {"50 K": 2.5, "100 K": 9.7, "200 K": 18.6, "298 K": 21.7, "600 K": 24.1, "1000 K": 24.6}, "isochoric_specific_heat_at_298_K_J_per_g_K": 0.811, "mean_on_site_force_constant_N_per_m": {"Ca": 143, "V": 160, "F": 94}, "rms_displacement_along_one_axis_at_298_K_Å": {"Ca": 0.08, "V": 0.08, "F": 0.096}, "rms_displacement_along_one_axis_at_0_K_Å": {"Ca": 0.046, "V": 0.044, "F": 0.061}, "rms_displacement_by_axis_at_298_K_Å": {"Ca": {"a": 0.083, "b": 0.077, "c": 0.079}, "V": {"a": 0.082, "b": 0.084, "c": 0.075}, "F": {"a": 0.097, "b": 0.097, "c": 0.093}}}, "ground_state": {"method": "r²SCAN+U", "program": "dft", "energy_above_hull_meV_per_atom": 50, "magnetic_order": "antiferromagnetic"}, "notes_on_the_results": {"notes": ["The zone's boundary is listed only where a wave doubles the cell. The softest mode there has 45% of its kinetic energy on F, 30% on Ca and 25% on V, and moves the atoms mostly along a.", "The spectrum has no gap wider than 6 cm⁻¹.", "The forces are those of its calculated antiferromagnetic order at 0 K.", "The remaining notes are on the crystal's structure and ground state.", "The crystal's relaxation began in space group R-3m with 15 atoms in the primitive cell, and didn't keep that symmetry."]}, "run_times": {"this_property": ["r²SCAN+U single point, 129 runs (spin-polarised): from 15 s (30 atoms, 48 k-points) to 2.5 min (60 atoms, 24 k-points) on 16 vCPUs, summing to 2.0 h.", "PBEsol+U single point (30 atoms, 36 k-points, spin-polarised): 47 s on 4 vCPUs (Intel Xeon).", "PBEsol+U single point (30 atoms, 100 k-points, spin-polarised): 14 s on 16 vCPUs (Intel Xeon).", "PBEsol+U relaxation (30 atoms, 36 k-points, spin-polarised, 6 steps): 12 s on 16 vCPUs (AMD EPYC).", "PBEsol+U single point with band energies, 2 runs (30 atoms, 100 k-points, spin-polarised): 18 s (bands at 25 k-points) and 53 s (bands at 61 k-points) on 16 vCPUs.", "PBEsol+U DFPT permittivity and Born charges with their ground state (30 atoms, 48 k-points, further k-points of its own for the field's response, spin-polarised): 77 s on 16 vCPUs (Intel Xeon).", "phonopy, phonon spectrum and thermal properties from given force constants (15 atoms): 6 s on 4 vCPUs (AMD EPYC).", "phonopy, phonon density of states from given force constants (15 atoms): 3 s on 4 vCPUs (AMD EPYC).", "phonopy, phonon dispersion from given force constants (15 atoms): 1 s on 4 vCPUs (AMD EPYC).", "Together these used 33 vCPU-hours."]}}